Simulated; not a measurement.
{"formula": "ScCd", "space_group": "Pm-3m", "property": "surface energy and work function", "of": {"face": "(1 1 1)", "termination": "half a plane of Cd, with Sc at 1.02 Å beneath it as cut"}, "method": {"name": "r²SCAN on a slab", "program": "dft", "known_error": "In our r²SCAN tests, work functions were 0.2 eV too low on average and up to 0.7 (37 faces of 16 crystals), and five elements' mean surface energies within 21% of measurement; compounds' are untested."}, "notes": ["The surface stress is rough: in our test on one face of a metal, it went from 0.8 to 1.9 N/m with the mesh and the thickness.", "The cut leaves half of one plane on each side, and a face that ends in a whole plane can have very different values.", "The cut breaks 27.9 Sc–Cd (3.05 Å), 14.0 Cd–Cd (3.52 Å) and 14.0 Sc–Sc (3.52 Å) bonds per nm², for the two new faces together.", "The slab is bare and stoichiometric. A learned potential (PET-OMat) chose its cut and starting positions, from which r²SCAN relaxed it. A reconstruction may have been missed, and no other thickness was tried."], "structure": {"cell": {"a": 3.522}, "sites": [["Sc", "1a", 0, 0, 0], ["Cd", "1b", 0.5, 0.5, 0.5]], "relaxed_in": "r²SCAN", "starting_structure": "a calculated one from the Materials Project", "slab": {"atoms": 32, "thickness_A": 16.3, "surface_cell": {"a": 4.98, "b": 8.63, "gamma": 90.0}}}, "values": {"surface_energy_J_per_m2": 1.39, "work_function_eV": 3.43, "tensile_surface_stress_averaged_over_directions_N_per_m": 1.1, "outer_atoms_move_out_from_slab_middle_A": {"Cd": -0.27}}, "ground_state": {"method": "r²SCAN", "program": "dft", "energy_above_hull_meV_per_atom": 0, "magnetic_order": "none"}, "notes_on_the_results": {"notes": ["Another cut of this face gives 1.4 J/m², as the mean of its two sides."]}, "run_times": {"this_property": ["The learned potential PET-OMat, first guess at the structure, which DFT may not use (2 atoms): 10 s on 4 vCPUs (AMD EPYC).", "The learned potential PET-OMat, screening and relaxations of candidate slabs, 3 runs (at most 112 atoms): from 17 s (1 face) to 46 s (7 faces) on 16 vCPUs (AMD EPYC), summing to 84 s.", "r²SCAN relaxation in a fixed cell, 3 runs (cell with vacuum): from 15 s (16 atoms, 64 k-points, 4 steps) to 41 s (32 atoms, 40 k-points, 5 steps) on 16 vCPUs, summing to 72 s.", "r²SCAN relaxation in a fixed cell (8 atoms, 121 k-points, cell with vacuum, 4 steps): 43 s on 4 vCPUs (Intel Xeon Platinum 8488C).", "r²SCAN single point, 3 runs (cell with vacuum): from 13 s (16 atoms, 121 k-points) to 50 s (32 atoms, 77 k-points) on 16 vCPUs, summing to 82 s.", "r²SCAN single point, 5 runs: from 8 s (2 atoms, 4,864 k-points) to 86 s (4 atoms, 2,464 k-points) on 4 vCPUs, summing to 3.4 min.", "Together these used 81 vCPU-minutes.", "These runs were for 4 cuts of its faces together."]}}